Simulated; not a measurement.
{"formula": "CaPuTe2", "space_group": "P-3m1", "property": "plasma frequency and Fermi velocity", "method": {"name": "r²SCAN+rVV10", "program": "The DFT code and BoltzTraP2 26.3.1", "known_error": "In our tests on 28 metals, its plasma frequencies missed the measured ones by 13% in the median and were mostly too high, most of all in the magnets Fe and FeSn, at 1.7 and 2.6 times the measured."}, "notes": ["BoltzTraP2 interpolated the bands from 181 irreducible k-points. The sums over the Fermi surface are at 300 K, without spin–orbit coupling. The plasma frequency is Drude's, unscreened. All electrons are taken to have one mean free path λ, which isn't calculated. Correlations that make electrons heavier are left out.", "In reality an actinide's 5f bands are much changed by spin–orbit coupling and by correlation, which are left out, so these figures are only a rough guide wherever those bands reach the Fermi level.", "These are the figures of the magnetic order that is given, and can change much with that order.", "The remaining notes are on the crystal's structure and ground state.", "A partly filled 5f shell has several states in r²SCAN, and a calculation can end in one that is up to 0.1 eV per atom above the lowest, with another gap and another ranking of the magnetic orders. In our tests, r²SCAN's volumes for metals with moments on plutonium ran from 6% too small to 10% too large.", "The ground state's moments on plutonium are the spins alone, without the orbital moments that spin–orbit coupling brings. The real moments on plutonium, and their order, may be quite different, and in many such metals they vanish.", "DFT can miss strong correlation in the 5f bands of plutonium, so the real states at the Fermi level may be quite different.", "r²SCAN+rVV10 can give a metal moments that are too large, or that the real one lacks, and can choose the wrong order."], "caution": "The crystal's structure or ground state is in some doubt; see the notes after the results.", "values": {"plasma_frequency_eV": 1.15, "rms_fermi_velocity_1e5_m_per_s": 2.45, "resistivity_times_mean_free_path_1e-16_ohm_m2": 115, "lowest_plasma_frequency_eV": 0.27, "highest_plasma_frequency_eV": 1.4, "resistivity_times_mean_free_path_along_best_axis_1e-16_ohm_m2": 77.9, "resistivity_times_mean_free_path_along_worst_axis_1e-16_ohm_m2": null, "spin_polarisation_of_current_percent": -38}, "structure": {"cell": {"a": 4.463, "c": 22.053}, "sites": [["Ca", "1a", 0, 0, 0], ["Ca", "2d", "1/3", "2/3", 0.1662], ["Pu", "1b", 0, 0, 0.5], ["Pu", "2d", "1/3", "2/3", 0.6653], ["Te", "2c", 0, 0, 0.2494], ["Te", "2d", "1/3", "2/3", 0.4172], ["Te", "2d", "1/3", "2/3", 0.9166]], "relaxed_in": "r²SCAN+rVV10", "starting_structure": "a calculated one from the Alexandria database"}, "ground_state": {"method": "r²SCAN+rVV10", "program": "dft", "energy_above_hull_meV_per_atom": 0, "magnetic_order": "ferromagnetic", "kind_of_order_is_decided_in_this_method": false}, "notes_on_the_results": {"notes": ["The plasma frequency is 1.40 eV in the ab plane and 0.27 along c, with a root mean square of 1.15.", "The resistivity times λ is 77.9 × 10⁻¹⁶ Ω m² in the ab plane and 2200 along c, with a harmonic mean of 115. A product of over 999 isn't given as a value, since it is only rough, and the k-mesh's noise can make it far too low.", "The mean plasma frequency is 0.64 eV for the majority spin and 0.96 eV for the minority spin, which add in squares. In these sums the two spins have 0.21 and 0.05 states per eV and atom, with root-mean-square velocities of 1.52 and 4.58 × 10⁵ m/s. With one relaxation time, the current's spin polarisation is 38%, in favour of the minority spin.", "The remaining notes are on the crystal's structure and ground state.", "The magnetic order is undecided, since the lowest states are too close to rank with confidence.", "Spin–orbit coupling takes the ground state's density of states at the Fermi level from 0.32 to 0.45 per eV per atom."]}, "run_times": {"this_property": ["r²SCAN+rVV10 single point with band energies, 5 runs (12 atoms, 288 k-points, spin-polarised): from 2.0 min (bands at 38 k-points) to 6.5 min (bands at 320 k-points) on 16 vCPUs (Intel Xeon), summing to 21 min.", "BoltzTraP2, band interpolation and Boltzmann transport, 3 runs (12 atoms, 13 bands): from 5 s (61 irreducible k-points) to 8 s (38 irreducible k-points) on 4 vCPUs, summing to 20 s.", "Together these used 5.5 vCPU-hours."]}}